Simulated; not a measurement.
{"material": "amorphous Co₇₂B₂₃Ta₅", "nominal_atomic_percent": {"B": 23.0, "Co": 72.0, "Ta": 5.0}, "how_its_cells_were_made": "The learned potential PET-OMat-S 1.0 cooled 4 melts of about 100 atoms (starting temperature 2500 to 2600 K) at 69 to 73 K/ps, with its pressure corrected to DFT's, to 45% of their starting temperature, and then to 300 K in a few ps. VASP, in r²SCAN at one k-point, with collinear spin from a ferromagnetic start, then relaxed each glass's atoms and volume at 0 K. So fast a quench leaves more disorder than a real glass has, and the composition may really crystallise or unmix.", "cell": "Number 3 of 4. One cell's values scatter about the glass's.", "atoms_in_the_cell": {"B": 23, "Co": 72, "Ta": 5}, "structure": {"method": "A learned potential's quench, relaxed in r²SCAN by VASP.", "cubic_cell_side_angstrom": 9.954, "positions_angstrom": {"B": [[7.09, 4.46, 1.92], [3.79, 7.04, 1.51], [6.03, 3.18, 9.6], [0.15, 1.04, 3.83], [9.72, 2.51, 0.52], [4.71, 0.13, 2.39], [8.33, 5.34, 7.3], [1.9, 0.69, 1.33], [9.42, 7.98, 5.13], [4.86, 0.22, 5.86], [3.67, 0.83, 1.13], [4.93, 3.02, 2.89], [2.58, 5.21, 4.25], [0.7, 3.3, 7.37], [0.83, 5.64, 9.42], [1.85, 6.39, 8.18], [4.75, 0.41, 9.64], [5.16, 6.24, 2.33], [1.94, 3.71, 3.23], [1.63, 2.21, 4.26], [2.38, 8.58, 3.61], [7.84, 0.73, 8.73], [3.24, 4.13, 0.24]], "Co": [[9.34, 5.91, 5.33], [9.54, 1.75, 8.2], [2.15, 1.95, 7.63], [8.74, 9.39, 3.86], [6.52, 3.26, 5.19], [8.68, 1.21, 2.15], [6.72, 0.09, 2.82], [5.48, 1.67, 1.28], [1.37, 7.05, 4.55], [0.78, 9.37, 2.48], [5.25, 1.45, 4.22], [6.71, 9.6, 5.32], [1.12, 9.87, 7.56], [8.05, 4.94, 3.7], [7.48, 1.62, 6.83], [7.15, 7.59, 9.78], [1.42, 3.96, 5.45], [6.02, 1.54, 8.63], [2.58, 0.19, 9.53], [2.6, 4.3, 8.05], [4.62, 5.0, 5.93], [6.86, 3.77, 7.69], [6.97, 5.44, 5.74], [5.38, 7.34, 5.97], [2.8, 0.78, 3.29], [3.21, 2.74, 1.79], [2.64, 8.19, 8.27], [0.54, 7.67, 6.93], [9.39, 7.23, 3.08], [3.62, 3.29, 4.31], [8.56, 8.69, 1.43], [2.83, 6.09, 9.92], [0.46, 5.27, 7.32], [3.15, 8.9, 1.78], [8.9, 9.7, 6.38], [1.59, 2.48, 9.77], [4.83, 4.55, 8.73], [5.6, 4.87, 3.64], [5.53, 8.19, 1.91], [2.55, 6.04, 6.24], [9.49, 4.03, 9.14], [4.5, 8.38, 9.62], [7.31, 4.82, 9.88], [4.23, 6.63, 7.9], [3.83, 6.88, 3.88], [8.96, 3.83, 1.75], [7.8, 2.28, 0.13], [6.97, 2.74, 2.86], [8.0, 7.49, 6.65], [0.92, 2.16, 2.26], [3.95, 2.39, 9.41], [5.26, 4.08, 1.23], [8.86, 8.98, 8.63], [2.9, 1.18, 5.57], [0.54, 5.15, 3.24], [9.42, 6.06, 1.05], [8.04, 1.51, 4.62], [6.78, 9.83, 0.35], [8.88, 3.58, 6.3], [3.97, 0.31, 7.71], [3.37, 5.08, 2.33], [1.32, 4.46, 1.11], [5.3, 6.28, 0.27], [6.5, 6.21, 7.97], [0.07, 0.52, 0.27], [0.43, 1.69, 5.88], [1.76, 6.93, 2.17], [4.68, 9.08, 4.09], [9.53, 3.13, 4.01], [8.98, 6.55, 8.76], [7.22, 6.4, 1.87], [0.99, 9.46, 4.98]], "Ta": [[4.64, 2.57, 6.76], [3.09, 8.57, 5.93], [6.18, 9.09, 7.72], [6.93, 7.46, 4.03], [0.91, 8.09, 0.09]]}}, "density": {"method": "The volume that VASP's r²SCAN gave after the learned potential's quench.", "known_error": "Against 31 measured amorphous metals it was 3% high on average, and its root-mean-square error in a change was 9%.", "g_per_cm3": 9.09}}